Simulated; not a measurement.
{"material": "amorphous Si₆₆N₃₄ at 2.445 g/cm³", "family": "covalent amorphous films", "design": {"base": "Si", "second": "N", "second_percent": 34, "third": null, "third_percent": 0, "fourth": null, "fourth_percent": 0, "packing": 92}, "nominal_atomic_percent": {"N": 34.0, "Si": 66.0}, "method": "One cell of this glass, which learned potentials quenched from the melt and DFT then relaxed. One cell's values scatter about the glass's. Springs hindered gas molecules from forming while it was hot, and where there is Si they also hinder any O from bonding to C or H. The density is an input. So fast a quench leaves far more dangling bonds than a real film has, and the composition may really crystallise or unmix. VASP then calculated the cells in r²SCAN+rVV10 at one k-point, without spin. A cell counts as relaxed if no force is over 0.15 eV/Å. A learned potential proposes how the ions follow a strain or a field, and directions in which it slides are pinned. That can leave one cell's modulus a fifth too high. The moduli are Voigt's averages, an upper bound. Neighbours are counted within 0.4 Å of the sum of their covalent radii but not across four-membered rings, and their means are over the atoms other than hydrogen. The mean bond length averages each kind of bond's median, and leaves out bonds to hydrogen. The formation energy is from the elements' crystals and molecules, whose runs had their own cutoff and k-meshes, with no correction. The electrons' responses are plain r²SCAN's. The spectrum is of independent electrons on a finer mesh, with the empty bands raised by HSE06's shift. The index is at 633 nm, from ε∞ in a finite field, with that spectrum's dispersion. A defect's absorption can pull a cell's index below √ε∞.", "check_against_measurements": {"summary": "Against measurements on deposited films, at their measured densities, this method's mean error, and its root-mean-square error in a change, were: Young's modulus 15% high and 31% (9 cases, and 4 with no value); index 31% high and 76% (10 cases, and 7 with no value); dielectric constant κ 4% low and 23% (13 cases, and 1 with no value). Over amorphous materials of all sorts, they were 1% high and 2% for 50 bond lengths, and 1% high and 13% for 53 coordination numbers. The index did no better than predicting no change. No formation energy or thermal conductivity was compared.", "properties": {"Young's modulus": {"bar": "missed, with an error in a change of 31%, against a bar of 22% and 143% for predicting no change", "least_change_taken_as_resolved": "37%"}, "dielectric constant κ": {"bar": "missed, with an error in a change of 23%, against a bar of 15% and 40% for predicting no change", "least_change_taken_as_resolved": "27%"}, "mean bond length": {"bar": "missed, with an error in a change of 2.7% among films, against a bar of 2% and 22% for predicting no change", "least_change_taken_as_resolved": "4%"}, "mean coordination number": {"bar": "missed, with an error in a change of 13% (15% among films), against a bar of 10% and 69% for predicting no change", "least_change_taken_as_resolved": "17%"}}, "failed": {"refractive index": "an error in a change of 76%, against a bar of 3.5% and 18% for predicting no change"}}, "atoms_in_the_cell": {"N": 34, "Si": 66}, "density_g_per_cm3": 2.445, "youngs_modulus_gpa": 149.048, "mean_coordination": 3.66, "mean_bond_length_angstrom": 2.038, "formation_energy_ev_per_atom": -0.471, "pressure_gpa": -2.25, "bulk_modulus_gpa": 95.578, "shear_modulus_gpa": 60.095, "failures": [], "structure_from_the_learned_potential": {"cubic_cell_side_angstrom": 11.653, "positions_angstrom": {"N": [[10.158, 5.134, 8.007], [8.324, 7.486, 7.488], [4.188, 4.78, 5.335], [5.568, 0.646, 7.52], [7.149, 2.951, 6.598], [9.582, 9.037, 1.788], [10.723, 7.117, 6.228], [0.218, 2.452, 4.344], [0.402, 4.766, 5.942], [4.727, 3.265, 7.753], [1.323, 7.433, 4.842], [8.472, 2.733, 4.207], [8.433, 9.8, 4.285], [9.865, 9.643, 6.564], [4.848, 2.112, 5.208], [8.631, 5.192, 5.699], [4.037, 7.543, 5.521], [5.7, 9.472, 4.552], [4.908, 1.724, 10.263], [6.303, 6.633, 4.466], [2.919, 1.252, 8.238], [7.098, 0.411, 5.095], [2.352, 2.876, 6.16], [0.491, 0.848, 6.688], [6.93, 8.385, 2.478], [8.912, 10.032, 8.953], [10.129, 2.808, 6.475], [5.941, 5.759, 7.124], [6.997, 9.957, 6.873], [9.916, 0.389, 4.848], [8.961, 6.972, 3.551], [0.805, 9.551, 6.547], [0.657, 3.161, 8.348], [11.205, 9.556, 4.023]], "Si": [[2.12, 8.609, 10.59], [6.27, 4.081, 7.624], [4.296, 2.263, 3.561], [5.125, 6.172, 5.673], [10.611, 10.389, 9.299], [3.114, 6.882, 0.272], [11.147, 11.361, 11.377], [5.42, 10.537, 7.471], [11.221, 8.804, 2.407], [9.942, 10.289, 4.951], [4.827, 0.111, 11.089], [10.981, 1.562, 5.562], [5.979, 8.387, 9.61], [2.589, 0.703, 2.925], [8.456, 9.276, 7.465], [0.04, 8.252, 9.419], [2.337, 11.428, 8.981], [4.001, 3.306, 6.158], [7.839, 5.849, 4.247], [9.619, 4.964, 9.653], [1.126, 9.901, 0.703], [11.082, 5.374, 1.104], [6.884, 6.763, 8.198], [7.936, 0.836, 1.758], [1.331, 3.642, 5.003], [9.395, 6.252, 6.868], [10.622, 6.536, 3.111], [7.37, 4.89, 9.476], [6.028, 2.405, 1.946], [0.547, 2.027, 2.676], [11.157, 8.531, 7.078], [7.714, 3.793, 3.006], [2.818, 0.038, 0.75], [0.089, 6.269, 5.157], [8.672, 4.473, 0.985], [4.159, 9.999, 9.583], [6.842, 10.931, 0.312], [4.91, 3.074, 11.491], [0.558, 10.985, 7.55], [0.944, 3.189, 10.108], [9.0, 8.357, 0.247], [6.209, 1.512, 6.096], [8.413, 0.995, 4.097], [1.629, 2.004, 7.406], [5.695, 8.035, 3.573], [4.56, 1.723, 8.525], [8.49, 8.569, 3.063], [6.692, 8.521, 0.812], [2.826, 10.111, 3.808], [1.036, 9.172, 4.867], [2.868, 6.988, 4.259], [7.943, 9.704, 10.333], [10.237, 1.425, 1.058], [4.288, 9.338, 5.554], [6.499, 4.891, 11.558], [3.57, 8.165, 2.415], [10.462, 3.417, 11.329], [1.389, 0.928, 10.798], [7.033, 10.317, 5.153], [1.454, 4.132, 1.821], [5.375, 6.985, 11.4], [2.69, 4.338, 11.506], [3.072, 4.615, 3.799], [11.187, 3.989, 7.264], [8.635, 3.429, 5.806], [10.464, 6.801, 10.909]]}}, "structure_relaxed_by_dft": {"cubic_cell_side_angstrom": 11.653, "positions_angstrom": {"N": [[10.159, 5.141, 8.002], [8.325, 7.493, 7.502], [4.221, 4.776, 5.323], [5.556, 0.664, 7.509], [7.152, 2.962, 6.61], [9.59, 9.039, 1.763], [10.719, 7.134, 6.231], [0.23, 2.456, 4.321], [0.394, 4.78, 5.928], [4.722, 3.275, 7.764], [1.342, 7.447, 4.889], [8.464, 2.734, 4.217], [8.432, 9.804, 4.272], [9.844, 9.631, 6.55], [4.849, 2.125, 5.205], [8.638, 5.199, 5.699], [4.049, 7.537, 5.545], [5.71, 9.462, 4.533], [4.888, 1.693, 10.276], [6.322, 6.639, 4.47], [2.914, 1.258, 8.222], [7.101, 0.41, 5.103], [2.35, 2.904, 6.157], [0.49, 0.865, 6.67], [6.96, 8.345, 2.47], [8.888, 10.078, 8.931], [10.137, 2.817, 6.453], [5.955, 5.766, 7.126], [6.963, 9.948, 6.87], [9.913, 0.393, 4.837], [9.006, 6.974, 3.551], [0.787, 9.588, 6.534], [0.65, 3.161, 8.327], [11.201, 9.55, 4.018]], "Si": [[2.103, 8.555, 10.623], [6.261, 4.088, 7.633], [4.286, 2.269, 3.561], [5.142, 6.172, 5.672], [10.595, 10.387, 9.293], [3.096, 6.868, 0.302], [11.154, 11.358, 11.371], [5.39, 10.56, 7.469], [11.224, 8.84, 2.389], [9.94, 10.292, 4.946], [4.796, 0.052, 11.078], [10.979, 1.571, 5.541], [5.957, 8.352, 9.654], [2.607, 0.67, 2.954], [8.432, 9.287, 7.459], [0.01, 8.243, 9.438], [2.305, 11.46, 9.005], [4.002, 3.317, 6.164], [7.86, 5.853, 4.238], [9.589, 4.953, 9.633], [1.108, 9.896, 0.702], [11.086, 5.392, 1.136], [6.877, 6.787, 8.205], [7.917, 0.808, 1.764], [1.343, 3.667, 4.977], [9.393, 6.266, 6.866], [10.672, 6.565, 3.124], [7.348, 4.905, 9.492], [6.028, 2.412, 1.949], [0.555, 2.007, 2.649], [11.148, 8.55, 7.086], [7.726, 3.798, 3.02], [2.805, 0.019, 0.769], [0.095, 6.293, 5.177], [8.735, 4.423, 1.022], [4.148, 9.975, 9.544], [6.809, 10.902, 0.312], [4.889, 3.042, 11.509], [0.546, 11.01, 7.546], [0.964, 3.209, 10.072], [9.004, 8.366, 0.213], [6.21, 1.522, 6.093], [8.405, 0.991, 4.09], [1.634, 2.014, 7.384], [5.715, 8.032, 3.556], [4.552, 1.724, 8.524], [8.515, 8.565, 3.059], [6.722, 8.496, 0.811], [2.845, 10.087, 3.798], [1.041, 9.182, 4.866], [2.879, 6.993, 4.28], [7.948, 9.718, 10.327], [10.223, 1.409, 1.058], [4.301, 9.336, 5.545], [6.516, 4.856, 11.595], [3.583, 8.16, 2.431], [10.425, 3.383, 11.315], [1.382, 0.961, 10.844], [7.026, 10.315, 5.143], [1.489, 4.116, 1.803], [5.389, 6.941, 11.466], [2.702, 4.342, 11.466], [3.096, 4.633, 3.804], [11.183, 3.999, 7.246], [8.633, 3.437, 5.815], [10.453, 6.769, 10.909]]}}, "run_times": ["melt and quenches on learned NEPs in LAMMPS, and an anneal on PET-MAD-S 1.6, 6 runs (100 atoms): 4,116 to 6,666 s each on 4 vCPUs (AMD EPYC).", "r²SCAN+rVV10 relaxation in VASP, 6 runs (100 atoms): 488 to 1,319 s each on 16 vCPUs (AMD EPYC, Intel Xeon).", "r²SCAN response to a field in VASP, with no result, 2 runs: 90 to 6,215 s each on 16 vCPUs (AMD EPYC, Intel Xeon).", "r²SCAN+rVV10 elastic constants in VASP, 6 runs (100 atoms): 1,020 to 1,833 s each on 16 vCPUs (AMD EPYC, Intel Xeon).", "HSE06 levels in VASP, 4 runs (100 atoms): 106 to 225 s each on 16 vCPUs (AMD EPYC, Intel Xeon).", "r²SCAN optical spectrum in VASP, 4 runs (100 atoms): 484 to 1,356 s each on 16 vCPUs (AMD EPYC, Intel Xeon).", "r²SCAN response to a field in VASP, 2 runs (100 atoms): 1,411 to 1,719 s each on 16 vCPUs (AMD EPYC, Intel Xeon).", "r²SCAN+rVV10 force constants in VASP, 2 runs (100 atoms): 557 to 748 s each on 16 vCPUs (AMD EPYC)."]}